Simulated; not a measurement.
{"formula": "Y2UAs3", "space_group": "I4/mmm", "property": "plasma frequency and Fermi velocity", "method": {"name": "r²SCAN", "program": "The DFT code and BoltzTraP2 26.3.1", "known_error": "In our tests on 28 metals, its plasma frequencies missed the measured ones by 13% in the median and were mostly too high, most of all in the magnets Fe and FeSn, at 1.7 and 2.6 times the measured."}, "notes": ["BoltzTraP2 interpolated the bands from 255 irreducible k-points. The sums over the Fermi surface are at 300 K, without spin–orbit coupling. The plasma frequency is Drude's, unscreened. All electrons are taken to have one mean free path λ, which isn't calculated. Correlations that make electrons heavier are left out.", "In reality an actinide's 5f bands are much changed by spin–orbit coupling and by correlation, which are left out, so these figures are only a rough guide wherever those bands reach the Fermi level.", "These are the figures of the magnetic order that is given, and can change much with that order.", "The remaining notes are on the crystal's structure and ground state.", "A partly filled 5f shell has several states in r²SCAN, and a calculation can end in one that is up to 0.1 eV per atom above the lowest, with another gap and another ranking of the magnetic orders. In our tests, r²SCAN's volumes for metals with moments on uranium ran from 4% too small to 7% too large.", "DFT can miss strong correlation in the 5f bands of uranium, so the real states at the Fermi level may be quite different.", "r²SCAN can give a metal moments that are too large, or that the real one lacks, and can choose the wrong order."], "caution": "The crystal's structure or ground state is in some doubt; see the notes after the results.", "values": {"plasma_frequency_eV": 2.3, "rms_fermi_velocity_1e5_m_per_s": 4.1, "resistivity_times_mean_free_path_1e-16_ohm_m2": 44.6, "lowest_plasma_frequency_eV": 1.9, "highest_plasma_frequency_eV": 2.47, "resistivity_times_mean_free_path_along_best_axis_1e-16_ohm_m2": 39.6, "resistivity_times_mean_free_path_along_worst_axis_1e-16_ohm_m2": 59.9, "spin_polarisation_of_current_percent": -24}, "structure": {"cell": {"a": 4.139, "c": 17.478}, "sites": [["Y", "4e", 0, 0, 0.3326], ["U", "2a", 0, 0, 0], ["As", "2b", 0, 0, 0.5], ["As", "4e", 0, 0, 0.1665]], "relaxed_in": "r²SCAN", "starting_structure": "a calculated one from the Alexandria database"}, "ground_state": {"method": "r²SCAN", "program": "dft", "energy_above_hull_meV_per_atom": 11, "magnetic_order": "ferromagnetic", "kind_of_order_is_decided_in_this_method": false}, "notes_on_the_results": {"notes": ["The plasma frequency is 2.47 eV in the ab plane and 1.90 along c, with a root mean square of 2.30.", "The resistivity times λ is 39.6 × 10⁻¹⁶ Ω m² in the ab plane and 59.9 along c, with a harmonic mean of 44.6.", "The mean plasma frequency is 1.42 eV for the majority spin and 1.81 eV for the minority spin, which add in squares. In these sums the two spins have 0.22 and 0.08 states per eV and atom, with root-mean-square velocities of 2.94 and 6.36 × 10⁵ m/s. With one relaxation time, the current's spin polarisation is 24%, in favour of the minority spin.", "The remaining notes are on the crystal's structure and ground state.", "The ground state's moments on uranium are the spins alone, without the orbital moments that spin–orbit coupling brings. The real moments on uranium, and their order, may be quite different, and in many such metals they vanish.", "The magnetic order is undecided, since an order that lay near or below parallel spins in rougher runs has no final run on this structure."]}, "run_times": {"this_property": ["r²SCAN single point with band energies, 3 runs (6 atoms, 576 k-points, spin-polarised): from 29 s (bands at 102 k-points) to 45 s (bands at 320 k-points) on 16 vCPUs (Intel Xeon), summing to 1.8 min.", "BoltzTraP2, band interpolation and Boltzmann transport, 2 runs (6 atoms, 7 bands): 6 s (102 irreducible k-points) and 6 s (255 irreducible k-points) on 4 vCPUs (Intel Xeon).", "Together these used 30 vCPU-minutes."]}}